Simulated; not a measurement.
{"formula": "MoPdPt", "space_group": "Pmmm", "property": "Bader charges", "method": {"name": "r²SCAN, with Bader's analysis of the density", "program": "our DFT code", "known_error": "In our tests on over 100 crystals, our DFT code's and VASP's mean charges of an element differed by 0.01 e in the median, and by about 0.3 e at most, in perchlorates, where our DFT code's match a calculation with all the electrons."}, "notes": ["Sites are numbered by element in the order of the structure's list, and are given only where an element's atoms differ by 0.05 e or more.", "A Bader charge is not an oxidation state: in a salt it's usually smaller, and in an alloy it also counts how the atoms share the space.", "Our own script averages the atoms' charges, and gives any maximum of the density on a bond between two like atoms of a non-metal or metalloid to those atoms.", "Electrons between the atoms, as in an electride, count as an atom's unless the density has a maximum there.", "The values leave out spin–orbit coupling."], "structure": {"cell": {"a": 2.753, "b": 3.945, "c": 8.257}, "sites": [["Mo", "1a", 0, 0, 0], ["Mo", "1h", 0.5, 0.5, 0.5], ["Pd", "2q", 0, 0, 0.337], ["Pt", "2t", 0.5, 0.5, 0.166]], "relaxed_in": "r²SCAN", "starting_structure": "a calculated one from the Open Quantum Materials Database"}, "values": {"mean_charges_e": {"Mo": 0.99, "Pd": -0.34, "Pt": -0.65}, "charges_of_unlike_sites_e": {"Mo1": 1.06, "Mo2": 0.91}, "mean_basin_volumes_Å3": {"Mo": 13.1, "Pd": 14.8, "Pt": 16.9}}, "ground_state": {"method": "r²SCAN", "program": "our DFT code", "energy_above_hull_meV_per_atom": 8, "magnetic_order": "none"}, "notes_on_the_results": {"notes": ["The remaining notes are on the crystal's structure and ground state.", "The crystal lies 8 meV per atom above another structure of this formula, one from OQMD in space group Imm2."]}, "run_times": {"this_property": ["Our DFT code, r²SCAN single point with Bader charges (6 atoms, 936 k-points): 43 s on 4 vCPUs (Intel Xeon)."]}}